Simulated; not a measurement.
{"material": "amorphous Sn₃₀Ga₂₇Zn₂₃In₂₀ oxide", "family": "amorphous oxide semiconductors", "design": {"base": "In", "second": "Zn", "second_percent": 23, "third": "Sn", "third_percent": 30, "fourth": "Ga", "fourth_percent": 27}, "nominal_atomic_percent": {"Ga": 10.65, "In": 7.89, "O": 60.55, "Sn": 11.83, "Zn": 9.07}, "method": "One cell of this glass, which learned potentials quenched from the melt and DFT then relaxed. One cell's values scatter about the glass's. Springs kept the hot anions from pairing. So fast a quench leaves more disorder than a real glass has, and the composition may really crystallise or unmix. VASP then calculated the cells in r²SCAN+rVV10 at one k-point, without spin. A cell counts as relaxed if no force is over 0.15 eV/Å. A learned potential proposes how the ions follow a strain or a field, and directions in which it slides are pinned. That can leave one cell's modulus a fifth too high. The moduli are Voigt's averages, an upper bound. Neighbours are counted within 1.32 times the cation's usual distance to its three nearest anions, and their means are over the cations. The mean bond length averages each kind of bond's median. The formation energy is from the elements' crystals and molecules, whose runs had their own cutoff and k-meshes, with no correction. The electrons' responses are plain r²SCAN's. ε∞ is from our DFT code, by perturbation theory on a 3×3×3 mesh, with the cells as VASP had relaxed them. The ions' part of κ is VASP's, with Born charges from a finite field at one k-point. The spectrum is VASP's, of independent electrons on a 3×3×3 mesh, with the empty bands raised by HSE06's shift. Tauc's line is fitted where α is 30,000 to 200,000 per cm, and no gap is given where it ends well below the cells' lowest transitions. The index is at 633 nm, from our DFT code's ε∞, with that spectrum's dispersion.", "check_against_measurements": {"summary": "Against measurements on dense films and bulk glasses of oxides and oxynitrides, this method's mean error, and its root-mean-square error in a change, were: density 1% low and 5% (45 cases); Young's modulus 18% low and 21% (29 cases); index 1% high and 3% (34 cases); dielectric constant κ 3% low and 37% (76 cases); Tauc gap 13% low and 23% (31 cases, and 1 with no value). Over amorphous materials of all sorts, they were 1% high and 2% for 50 bond lengths, and 1% high and 13% for 53 coordination numbers. No formation energy or thermal conductivity was compared. Those cases had ε∞ from VASP's finite field at one k-point, so the index and κ with our DFT code's ε∞ haven't been compared with measurements.", "properties": {"density": {"bar": "met", "least_change_taken_as_resolved": "12%"}, "Young's modulus": {"bar": "missed, with an error in a change of 21% (23% among films), against a bar of 11% and 64% for predicting no change", "least_change_taken_as_resolved": "26%"}, "refractive index": {"bar": "missed, with an error in a change of 4.1% among films, against a bar of 3.5% and 19% for predicting no change", "least_change_taken_as_resolved": "7%"}, "dielectric constant κ": {"bar": "missed, with an error in a change of 37% (45% among films), against a bar of 15% and 90% for predicting no change", "least_change_taken_as_resolved": "57%"}, "mean bond length": {"bar": "missed, with an error in a change of 2.7% among films, against a bar of 2% and 22% for predicting no change", "least_change_taken_as_resolved": "4%"}, "mean coordination number": {"bar": "missed, with an error in a change of 13% (15% among films), against a bar of 10% and 69% for predicting no change", "least_change_taken_as_resolved": "17%"}}}, "atoms_in_the_cell": {"Ga": 10, "In": 8, "O": 58, "Sn": 11, "Zn": 9}, "density_g_per_cm3": 6.18, "youngs_modulus_gpa": 104.139, "mean_coordination": 4.974, "mean_bond_length_angstrom": 2.021, "formation_energy_ev_per_atom": -1.775, "static_dielectric_constant": 13.899, "refractive_index": 2.101, "bulk_modulus_gpa": 99.368, "shear_modulus_gpa": 39.288, "electronic_dielectric_constant": 4.197, "hse06_gap_between_levels_at_gamma_ev": 2.335, "failures": [], "structure_from_the_learned_potential": {"cubic_cell_side_angstrom": 10.625, "positions_angstrom": {"Ga": [[10.197, 3.054, 3.592], [5.524, 6.454, 6.004], [2.947, 5.053, 4.91], [2.32, 2.776, 10.028], [8.286, 1.641, 0.929], [7.714, 3.49, 5.69], [6.34, 1.478, 3.525], [7.289, 9.522, 5.936], [9.747, 1.806, 7.499], [3.023, 10.394, 10.368]], "In": [[8.828, 7.335, 7.514], [7.924, 6.797, 4.479], [5.662, 4.743, 3.185], [6.958, 1.236, 8.669], [8.878, 10.031, 2.992], [1.378, 7.409, 9.085], [9.033, 4.448, 9.416], [1.389, 8.868, 1.796]], "O": [[8.465, 7.96, 9.543], [4.294, 7.487, 7.122], [3.875, 2.049, 6.406], [1.359, 8.465, 7.231], [4.709, 5.052, 9.07], [9.535, 3.636, 5.281], [9.744, 0.322, 8.645], [7.577, 0.102, 10.334], [7.188, 0.588, 2.174], [3.645, 4.209, 3.475], [0.261, 9.472, 3.493], [8.124, 2.638, 9.997], [6.439, 0.46, 5.157], [9.828, 6.448, 5.474], [0.675, 7.018, 2.214], [2.205, 6.126, 10.576], [6.364, 3.294, 1.63], [7.971, 2.178, 7.025], [1.269, 2.027, 3.271], [0.568, 8.879, 10.346], [9.057, 9.188, 6.554], [1.638, 4.184, 5.783], [4.589, 9.043, 4.855], [9.506, 1.156, 4.153], [6.471, 10.068, 7.639], [0.935, 3.322, 0.484], [3.675, 10.127, 7.179], [4.494, 1.241, 3.477], [6.002, 8.164, 1.436], [2.118, 1.011, 9.373], [0.585, 1.041, 6.523], [7.142, 5.341, 10.546], [4.78, 5.51, 1.243], [7.016, 5.189, 5.524], [10.594, 6.15, 8.148], [2.329, 6.842, 4.86], [3.672, 2.823, 0.663], [2.196, 0.136, 1.334], [3.165, 8.55, 9.645], [4.852, 10.431, 10.036], [6.755, 3.096, 4.178], [2.435, 3.414, 8.347], [9.804, 0.48, 1.086], [2.43, 10.304, 4.99], [0.44, 4.668, 3.146], [10.288, 3.468, 8.025], [7.68, 6.014, 2.548], [5.629, 7.565, 9.593], [5.448, 2.636, 8.948], [9.641, 5.516, 0.458], [7.683, 8.835, 4.17], [8.821, 8.663, 1.385], [7.986, 5.422, 7.916], [4.382, 4.944, 6.163], [5.402, 6.592, 4.14], [9.149, 2.892, 2.067], [3.407, 8.224, 1.87], [6.937, 7.64, 6.428]], "Sn": [[0.011, 4.844, 6.561], [2.917, 8.458, 5.941], [4.398, 0.399, 5.34], [0.829, 5.259, 1.258], [0.731, 0.514, 4.513], [4.106, 7.139, 0.359], [5.305, 3.906, 0.067], [4.91, 9.049, 8.415], [4.235, 3.645, 7.643], [9.353, 9.686, 10.252], [7.692, 7.143, 0.77]], "Zn": [[0.055, 9.835, 7.309], [6.146, 9.995, 0.822], [2.381, 1.281, 7.476], [0.771, 1.519, 1.349], [8.158, 4.404, 1.601], [6.393, 5.993, 8.763], [3.238, 2.5, 2.651], [4.911, 8.185, 3.158], [0.522, 6.579, 4.039]]}}, "structure_relaxed_by_dft": {"cubic_cell_side_angstrom": 10.604, "positions_angstrom": {"Ga": [[10.171, 3.056, 3.606], [5.483, 6.452, 6.006], [2.888, 5.029, 4.876], [2.291, 2.799, 9.987], [8.262, 1.611, 0.931], [7.668, 3.475, 5.704], [6.319, 1.499, 3.488], [7.269, 9.513, 5.923], [9.718, 1.79, 7.487], [3.026, 10.411, 10.343]], "In": [[8.836, 7.319, 7.484], [7.861, 6.759, 4.478], [5.612, 4.73, 3.172], [6.923, 1.22, 8.668], [8.851, 9.985, 3.003], [1.421, 7.395, 9.062], [9.045, 4.412, 9.436], [1.416, 8.878, 1.799]], "O": [[8.463, 7.933, 9.515], [4.248, 7.473, 7.116], [3.88, 2.063, 6.376], [1.362, 8.442, 7.208], [4.718, 5.06, 9.028], [9.491, 3.629, 5.29], [9.745, 0.314, 8.644], [7.575, 0.07, 10.303], [7.17, 0.558, 2.17], [3.602, 4.192, 3.44], [0.26, 9.433, 3.503], [8.106, 2.612, 9.977], [6.435, 0.484, 5.135], [9.777, 6.433, 5.475], [0.688, 7.035, 2.214], [2.23, 6.118, 10.573], [6.328, 3.237, 1.626], [7.934, 2.151, 7.024], [1.257, 2.029, 3.272], [0.597, 8.86, 10.323], [9.047, 9.184, 6.528], [1.6, 4.142, 5.766], [4.603, 9.026, 4.857], [9.467, 1.144, 4.157], [6.446, 10.057, 7.612], [0.897, 3.355, 0.461], [3.66, 10.123, 7.163], [4.473, 1.236, 3.458], [6.024, 8.108, 1.416], [2.094, 1.029, 9.34], [0.584, 1.041, 6.502], [7.13, 5.292, 10.524], [4.777, 5.483, 1.244], [6.969, 5.175, 5.588], [0.015, 6.141, 8.133], [2.303, 6.834, 4.844], [3.65, 2.828, 0.645], [2.202, 0.179, 1.341], [3.177, 8.557, 9.639], [4.865, 10.442, 10.007], [6.73, 3.123, 4.158], [2.424, 3.449, 8.308], [9.796, 0.459, 1.099], [2.433, 10.285, 4.952], [0.442, 4.675, 3.152], [10.281, 3.443, 8.033], [7.67, 5.97, 2.549], [5.629, 7.544, 9.551], [5.429, 2.633, 8.918], [9.608, 5.558, 0.472], [7.629, 8.796, 4.158], [8.833, 8.624, 1.391], [8.039, 5.392, 7.915], [4.328, 4.948, 6.124], [5.423, 6.586, 4.13], [9.144, 2.87, 2.061], [3.432, 8.225, 1.88], [6.909, 7.631, 6.459]], "Sn": [[10.596, 4.824, 6.568], [2.905, 8.453, 5.91], [4.397, 0.406, 5.326], [0.83, 5.279, 1.268], [0.719, 0.508, 4.501], [4.138, 7.135, 0.371], [5.3, 3.895, 0.049], [4.899, 9.031, 8.391], [4.228, 3.654, 7.606], [9.355, 9.651, 10.236], [7.747, 7.082, 0.766]], "Zn": [[0.072, 9.815, 7.31], [6.147, 9.945, 0.813], [2.369, 1.301, 7.442], [0.745, 1.55, 1.339], [8.105, 4.349, 1.619], [6.421, 5.98, 8.719], [3.206, 2.467, 2.623], [4.955, 8.196, 3.152], [0.486, 6.6, 4.039]]}}, "run_times": ["r²SCAN response to a field in our DFT code, 4 runs (96 to 99 atoms): 26 to 34 s each on one H100."]}